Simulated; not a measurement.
{"formula": "GdAl2", "space_group": "Fd-3m", "property": "surface energy and work function", "of": {"face": "(1 1 0)", "termination": "half a plane of Al, with GdAl at 1.39 Å beneath it as cut"}, "method": {"name": "r²SCAN on a slab", "program": "dft", "known_error": "In our r²SCAN tests on four faces of Fe and Ni, work functions were 0.25 to 1.0 eV too low, and Fe's mean surface energy matched measurement; other magnets' are untested."}, "notes": ["The slab was started in the crystal's magnetic order, and no other was tried at the face.", "The surface stress is rough: in our test on one face of a metal, it went from 0.8 to 1.9 N/m with the mesh and the thickness.", "The moments are sizes, for each element's outermost atoms, however deep those lie. Each is within a sphere whose radius is about 0.4 of its atom's shortest bond, so a change in that bond at the face changes the value by that alone.", "The cut leaves half of one plane on each side, and a face that ends in a whole plane can have very different values.", "The cut breaks 31.8 Gd–Al (3.27 Å), 13.6 Al–Al (2.79 Å) and 4.5 Gd–Gd (3.42 Å) bonds per nm², for the two new faces together.", "The slab is bare and stoichiometric. A learned potential (PET-OMat, with Tb for Gd) chose its cut and starting positions, from which r²SCAN relaxed it. A reconstruction may have been missed, and no other thickness was tried.", "The remaining notes are on the crystal's structure and ground state.", "r²SCAN can choose the wrong magnetic order in a metal."], "values": {"surface_energy_J_per_m2": 1.39, "work_function_eV": 3.96, "tensile_surface_stress_averaged_over_directions_N_per_m": 0.5, "outer_atoms_move_out_from_slab_middle_A": {"Al": -0.21}, "moment_within_spheres_of_topmost_atoms_μB": {"Gd": 7.37}, "their_moment_within_spheres_in_the_crystal_μB": {"Gd": 7.34}}, "structure": {"origin_choice": 2, "cell": {"a": 7.889}, "sites": [["Gd", "8a", 0.125, 0.125, 0.125], ["Al", "16d", 0.5, 0.5, 0.5]], "relaxed_in": "r²SCAN", "starting_structure": "a calculated one from the Materials Project", "slab": {"atoms": 24, "thickness_A": 11.2, "surface_cell": {"a": 5.58, "b": 7.89, "gamma": 90.0}}}, "ground_state": {"method": "r²SCAN", "program": "dft", "energy_above_hull_meV_per_atom": 0, "magnetic_order": "ferromagnetic"}, "notes_on_the_results": {"notes": ["Another cut of this face gives 1.45 J/m², as the mean of its two sides."]}, "run_times": {"this_property": ["The learned potential PET-OMat, first guess at the structure, which DFT may not use (6 atoms): 9 s on 4 vCPUs (Intel Xeon).", "The learned potential PET-OMat, screening and relaxations of candidate slabs, 3 runs (at most 96 atoms): from 28 s (1 face) to 92 s (7 faces) on 16 vCPUs (AMD EPYC), summing to 2.5 min.", "r²SCAN relaxation in a fixed cell, 2 runs (spin-polarised, cell with vacuum, 5 steps): 70 s (18 atoms, 49 k-points) and 2.5 min (24 atoms, 35 k-points) on 4 vCPUs (AMD EPYC 9R45).", "r²SCAN relaxation in a fixed cell, 5 runs (spin-polarised, cell with vacuum): from 31 s (18 atoms, 49 k-points, 4 steps) to 2.5 min (36 atoms, 28 k-points, 5 steps) on 16 vCPUs (AMD EPYC), summing to 6.5 min.", "r²SCAN single point, 7 runs (spin-polarised): from 50 s (18 atoms, 100 k-points, cell with vacuum) to 7.5 min (24 atoms, 70 k-points, cell with vacuum) on 4 vCPUs, summing to 22 min.", "r²SCAN single point (36 atoms, 60 k-points, spin-polarised, cell with vacuum): 10 s on one H100 GPU.", "r²SCAN single point, 5 runs (spin-polarised): from 36 s (18 atoms, 100 k-points, cell with vacuum) to 94 s (36 atoms, 49 k-points, cell with vacuum) on 16 vCPUs (AMD EPYC), summing to 5.7 min.", "Together these used 5.6 vCPU-hours and 10 s of an H100.", "These runs were for 7 cuts of its faces together."]}}